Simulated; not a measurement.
{"material": "amorphous SiO₂/largely crystalline HfO₂ with an oxide layer of 75% In and 25% Ca", "family": "dipole layers between amorphous silica and largely crystalline hafnia", "design": {"dopant": "Ca", "codopant": "In", "share": 75}, "added_cations_1e14_per_cm2": {"Ca": 1.81, "In": 5.44}, "method": "Learned potentials made this structure. NEP89 quenched the two films, and PET-MAD relaxed them, and then, with every mass set to 25 u, melted the middle of the stack at 5000 K, held it at 3200 K for 4.5 ps, cooled it to 1400 K in 9 ps and then to 100 K, and relaxed it. r²SCAN at 500 eV (PAW, Γ point, dipole correction) then relaxed it for up to 12 steps, towards 0.12 eV/Å. Atoms tagged 0 stayed where the potentials put them, and those tagged 2 moved as one body. The undoped stacks' and crystalline oxides' values were calculated beforehand in the DFT code, with the same PAW files. A threshold shift is the vacuum step of a blank, which is the same stack with a layer of HfO₂, less this stack's.", "check_against_measurements": "This method missed its check: for six elements, differences between mean shifts were 0.32 V off, where 0.25 was allowed and predicting no change gives 0.44. That supports a large change's direction, and not its size. The other quantities are unchecked. No measured shift was compared for Ca. No measured shift was compared for In.", "limits": "There is no silicon channel, gate metal or fixed charge, and the layer was put at the interface by hand. The potentials have no explicit long-range electrostatics. PET-MAD's energies favour large dipoles more than r²SCAN's do, so it probably exaggerates differences between layers. The slab's free faces can set its gap. The melt's height is fixed by an assumed volume for each oxide, which the added thickness mostly repeats.", "note": "This is one small glass. Its step scatters from glass to glass by 0.6 to 1.2 V, depending on the layer, so only the mean of many is a prediction. A state's shares are as the DFT code divides it among the atoms, and another division would give other shares.", "zero_of_the_shifts": "The blank only adds HfO₂ to HfO₂, which should shift nothing, yet its vacuum step lies 0.26 ± 0.05 V from that of the stack with no layer, for an unknown cause. So the zero of these shifts is unsure by about that much, and those from the blank were mostly more negative than the measured ones.", "threshold_shift_of_all_cells_V": {"mean": -0.485, "standard_error": 0.079, "cells": 127, "mean_from_the_stack_with_no_layer": -0.219}, "r2SCAN": {"vacuum_step_hafnia_less_silica_eV": -0.695, "slab_gap_eV": 2.378, "highest_filled_state_shares": {"O": 0.95, "Si": 0.0, "Hf": 0.04, "Ca": 0.01, "In": 0.0}, "lowest_empty_state_shares": {"O": 0.54, "Si": 0.05, "Hf": 0.02, "Ca": 0.01, "In": 0.38}, "threshold_shift_V": -1.001, "largest_force_left_eV_per_angstrom": 0.102, "dopants": {"Ca": {"effective_coordination_number": 4.91, "oxygen_bond_angstrom": 2.345, "share_of_its_oxygens_on_Si": 0.36, "share_of_its_oxygens_on_Hf": 0.64}, "In": {"effective_coordination_number": 4.36, "oxygen_bond_angstrom": 2.113, "share_of_its_oxygens_on_Si": 0.62, "share_of_its_oxygens_on_Hf": 0.5}}, "Si_O_Si_bridges": 39, "oxygens_on_one_Si": 18, "O_O_bonds": 0}, "structure_from_the_learned_potentials": {"cell_angstrom": [10.5, 10.5, 29.0], "elements": "O O O O O Si Si O O O O O O O Si O O Si O O O Si Si Si Si O O Si O O O Si O Si O O O O O O O Si O O O Si O Si O O Si Si O O Si O Si O O Si Si O O O Si O Si O O Si O Si O O O O Hf Hf O Hf Hf O O O O O O O O Hf O O Hf Hf O Hf O Hf Hf O O O Hf O Hf Hf O Hf O Hf O O O O Hf O Hf Hf O Hf O Hf O Hf O O O O O O O O O O O O O O O Hf Hf Hf O O Ca Ca O In In In O O O O O O In O O O In O In", "tags": "0001000011000001111000010111010011111001001001101011111011010011100111102112122122111112222121222111112112221121221212221112111222121122212121121111111111111111111", "positions_angstrom": [[8.595, 2.858, 5.276], [7.49, 2.323, 7.587], [4.572, 2.184, 7.871], [4.146, 6.68, 12.377], [8.938, 7.068, 8.528], [7.246, 3.088, 6.178], [4.482, 1.883, 6.282], [7.182, 4.684, 6.46], [7.651, 3.395, 11.864], [3.41, 0.642, 9.825], [0.291, 10.341, 7.941], [3.583, 8.041, 5.825], [9.866, 8.601, 6.235], [5.073, 6.066, 6.389], [10.054, 2.414, 5.879], [9.934, 4.63, 11.571], [1.71, 5.69, 12.152], [4.799, 1.412, 9.295], [5.114, 2.518, 10.412], [5.875, 2.416, 5.598], [7.478, 7.368, 6.426], [3.532, 6.531, 6.429], [8.811, 2.454, 8.509], [6.008, 9.494, 10.464], [6.568, 6.095, 6.963], [8.671, 3.756, 9.434], [1.91, 8.892, 10.341], [7.105, 3.715, 13.378], [2.935, 6.519, 7.949], [3.336, 5.148, 10.167], [10.207, 0.818, 5.541], [3.209, 9.513, 6.412], [3.684, 4.08, 12.613], [0.523, 8.753, 11.196], [0.73, 9.089, 12.744], [0.94, 0.572, 14.997], [8.984, 1.153, 9.413], [2.65, 5.409, 5.615], [6.499, 6.269, 8.584], [5.953, 0.234, 9.377], [4.184, 0.282, 6.037], [2.167, 3.931, 6.156], [0.893, 5.54, 9.55], [8.343, 9.506, 8.054], [10.048, 2.59, 7.489], [7.621, 6.927, 9.543], [8.27, 3.393, 14.479], [9.527, 10.202, 8.951], [7.868, 5.874, 10.735], [0.786, 3.398, 5.452], [3.336, 5.451, 11.792], [1.42, 1.8, 14.057], [9.912, 9.566, 10.363], [4.517, 8.838, 10.321], [0.489, 5.793, 11.082], [2.064, 4.099, 7.79], [3.209, 9.512, 9.618], [6.87, 5.304, 13.398], [1.741, 9.798, 5.817], [8.448, 4.38, 10.877], [8.673, 8.107, 7.259], [3.147, 9.31, 8.014], [10.374, 7.252, 11.171], [6.321, 10.141, 11.952], [9.84, 7.286, 16.848], [3.262, 2.797, 5.751], [2.335, 5.307, 8.861], [7.094, 8.327, 10.165], [5.769, 2.828, 13.729], [6.698, 9.638, 13.526], [7.614, 8.287, 13.421], [0.245, 10.005, 6.351], [3.928, 2.745, 23.657], [0.311, 2.243, 12.986], [2.818, 6.754, 19.582], [1.487, 2.744, 23.717], [6.513, 0.924, 19.59], [2.636, 4.494, 23.292], [9.136, 7.993, 21.703], [3.564, 3.715, 14.712], [0.048, 6.243, 22.193], [9.177, 9.748, 23.653], [6.022, 4.457, 18.046], [4.418, 7.163, 17.551], [3.026, 1.646, 13.656], [2.852, 2.922, 19.796], [9.835, 6.07, 13.982], [9.176, 2.748, 23.656], [6.735, 2.746, 23.71], [2.635, 0.993, 23.291], [6.416, 0.996, 21.892], [2.757, 9.448, 19.708], [7.882, 4.495, 23.284], [2.199, 4.868, 19.906], [1.486, 9.742, 23.716], [0.049, 2.745, 22.187], [9.139, 1.002, 21.699], [9.594, 1.066, 19.016], [4.302, 2.862, 18.217], [1.803, 8.201, 17.607], [5.506, 2.797, 20.082], [9.801, 7.959, 18.324], [2.635, 7.992, 23.293], [6.456, 8.139, 18.528], [2.602, 6.466, 16.92], [5.297, 6.246, 22.183], [6.412, 4.496, 21.893], [7.883, 7.994, 23.285], [5.367, 9.828, 20.133], [7.843, 6.659, 14.442], [3.888, 0.996, 21.705], [2.583, 7.973, 15.139], [6.736, 6.246, 23.709], [3.929, 9.748, 23.663], [1.182, 8.131, 19.479], [3.887, 8.0, 21.706], [4.497, 8.017, 19.499], [7.885, 0.996, 23.283], [1.164, 0.994, 21.901], [0.051, 9.743, 22.186], [0.514, 6.132, 20.111], [7.1, 4.276, 19.757], [0.299, 2.364, 20.042], [5.298, 2.745, 22.184], [7.592, 0.216, 14.402], [3.344, 1.133, 18.085], [8.1, 10.214, 19.461], [1.162, 4.496, 21.906], [1.488, 6.243, 23.724], [3.931, 6.246, 23.66], [0.166, 9.843, 20.137], [6.736, 9.746, 23.711], [6.099, 6.765, 15.488], [7.886, 5.979, 19.155], [9.133, 4.501, 21.7], [3.884, 4.499, 21.703], [9.177, 6.245, 23.664], [5.368, 6.28, 20.146], [1.164, 7.99, 21.904], [2.06, 0.98, 19.648], [5.297, 9.746, 22.187], [6.391, 6.429, 17.516], [1.566, 3.28, 14.905], [6.413, 7.996, 21.894], [2.357, 10.153, 16.642], [6.829, 1.952, 15.946], [4.51, 2.94, 16.176], [4.447, 2.099, 12.212], [4.435, 7.422, 14.293], [8.168, 8.084, 19.697], [8.817, 1.18, 17.038], [9.925, 8.487, 15.648], [2.79, 4.668, 17.955], [5.269, 9.338, 14.207], [8.039, 2.522, 19.458], [3.461, 5.568, 15.239], [9.448, 0.054, 15.491], [5.882, 1.464, 17.866], [8.364, 6.615, 16.5], [0.83, 0.638, 18.069], [10.205, 4.032, 13.822], [0.531, 6.246, 16.5], [0.799, 7.623, 14.186]]}, "structure_after_r2SCAN": {"cell_angstrom": [10.5, 10.5, 29.0], "elements": "O O O O O Si Si O O O O O O O Si O O Si O O O Si Si Si Si O O Si O O O Si O Si O O O O O O O Si O O O Si O Si O O Si Si O O Si O Si O O Si Si O O O Si O Si O O Si O Si O O O O Hf Hf O Hf Hf O O O O O O O O Hf O O Hf Hf O Hf O Hf Hf O O O Hf O Hf Hf O Hf O Hf O O O O Hf O Hf Hf O Hf O Hf O Hf O O O O O O O O O O O O O O O Hf Hf Hf O O Ca Ca O In In In O O O O O O In O O O In O In", "tags": "0001000011000001111000010111010011111001001001101011111011010011100111102112122122111112222121222111112112221121221212221112111222121122212121121111111111111111111", "positions_angstrom": [[8.595, 2.858, 5.276], [7.49, 2.323, 7.587], [4.572, 2.184, 7.871], [4.198, 6.64, 12.273], [8.938, 7.068, 8.528], [7.246, 3.088, 6.178], [4.482, 1.883, 6.282], [7.182, 4.684, 6.46], [7.68, 3.36, 11.787], [3.437, 0.648, 9.824], [0.291, 10.341, 7.941], [3.583, 8.041, 5.825], [9.866, 8.601, 6.235], [5.073, 6.066, 6.389], [10.054, 2.414, 5.879], [9.961, 4.614, 11.531], [1.759, 5.637, 12.115], [4.83, 1.402, 9.274], [5.199, 2.487, 10.384], [5.875, 2.416, 5.598], [7.478, 7.368, 6.426], [3.532, 6.531, 6.429], [8.811, 2.454, 8.509], [6.003, 9.487, 10.413], [6.568, 6.095, 6.963], [8.694, 3.786, 9.385], [1.909, 8.935, 10.35], [7.161, 3.654, 13.312], [2.935, 6.519, 7.949], [3.359, 5.094, 10.112], [10.207, 0.818, 5.541], [3.209, 9.513, 6.412], [3.746, 4.025, 12.522], [0.52, 8.767, 11.194], [0.677, 9.124, 12.738], [0.959, 0.555, 14.901], [8.988, 1.155, 9.414], [2.65, 5.409, 5.615], [6.499, 6.269, 8.584], [5.949, 0.192, 9.291], [4.184, 0.282, 6.037], [2.167, 3.931, 6.156], [0.904, 5.568, 9.539], [8.343, 9.506, 8.054], [10.048, 2.59, 7.489], [7.624, 6.922, 9.542], [8.327, 3.305, 14.398], [9.527, 10.202, 8.951], [7.894, 5.873, 10.725], [0.786, 3.398, 5.452], [3.383, 5.398, 11.729], [1.451, 1.766, 13.95], [9.894, 9.539, 10.348], [4.514, 8.829, 10.297], [0.518, 5.78, 11.08], [2.064, 4.099, 7.79], [3.211, 9.524, 9.616], [6.937, 5.242, 13.35], [1.741, 9.798, 5.817], [8.477, 4.376, 10.842], [8.673, 8.107, 7.259], [3.147, 9.31, 8.014], [10.425, 7.246, 11.191], [6.299, 10.186, 11.875], [9.819, 7.275, 16.721], [3.262, 2.797, 5.751], [2.335, 5.307, 8.861], [7.093, 8.322, 10.148], [5.826, 2.778, 13.662], [6.695, 9.632, 13.43], [7.586, 8.272, 13.269], [0.245, 10.005, 6.351], [3.905, 2.776, 23.486], [0.348, 2.228, 12.883], [2.803, 6.775, 19.403], [1.464, 2.775, 23.547], [6.519, 0.946, 19.451], [2.613, 4.525, 23.121], [9.113, 8.024, 21.533], [3.577, 3.707, 14.606], [0.025, 6.274, 22.023], [9.154, 9.78, 23.483], [6.057, 4.452, 17.882], [4.412, 7.185, 17.381], [3.051, 1.597, 13.559], [2.857, 2.959, 19.657], [9.838, 6.039, 13.887], [9.153, 2.779, 23.485], [6.712, 2.777, 23.54], [2.612, 1.025, 23.12], [6.393, 1.027, 21.722], [2.745, 9.475, 19.529], [7.859, 4.526, 23.114], [2.181, 4.89, 19.749], [1.464, 9.773, 23.546], [0.026, 2.776, 22.017], [9.116, 1.033, 21.529], [9.6, 1.081, 18.838], [4.31, 2.892, 18.087], [1.786, 8.218, 17.454], [5.515, 2.831, 19.926], [9.787, 7.973, 18.179], [2.612, 8.024, 23.123], [6.438, 8.165, 18.355], [2.604, 6.482, 16.791], [5.274, 6.277, 22.013], [6.389, 4.527, 21.723], [7.86, 8.026, 23.115], [5.366, 9.851, 19.969], [7.858, 6.669, 14.328], [3.865, 1.027, 21.535], [2.593, 7.968, 15.021], [6.713, 6.277, 23.538], [3.906, 9.779, 23.492], [1.159, 8.156, 19.324], [3.864, 8.031, 21.536], [4.49, 8.048, 19.333], [7.862, 1.027, 23.112], [1.141, 1.026, 21.731], [0.028, 9.774, 22.016], [0.495, 6.162, 19.942], [7.118, 4.296, 19.611], [0.301, 2.389, 19.876], [5.275, 2.776, 22.014], [7.6, 0.195, 14.287], [3.354, 1.169, 17.953], [8.095, 10.237, 19.28], [1.139, 4.527, 21.735], [1.466, 6.274, 23.553], [3.908, 6.277, 23.489], [0.146, 9.869, 19.969], [6.713, 9.778, 23.541], [6.105, 6.771, 15.348], [7.87, 6.012, 19.014], [9.11, 4.533, 21.53], [3.862, 4.531, 21.533], [9.154, 6.276, 23.494], [5.356, 6.307, 19.964], [1.141, 8.021, 21.734], [2.066, 1.017, 19.507], [5.274, 9.778, 22.017], [6.377, 6.431, 17.38], [1.592, 3.235, 14.82], [6.39, 8.028, 21.724], [2.388, 10.168, 16.536], [6.842, 1.923, 15.847], [4.54, 2.954, 16.053], [4.526, 2.023, 12.176], [4.438, 7.416, 14.181], [8.141, 8.118, 19.538], [8.819, 1.164, 16.882], [9.867, 8.459, 15.507], [2.802, 4.679, 17.808], [5.267, 9.331, 14.105], [8.045, 2.544, 19.286], [3.455, 5.559, 15.11], [9.464, 0.048, 15.329], [5.869, 1.461, 17.736], [8.358, 6.582, 16.384], [0.851, 0.662, 17.925], [10.241, 4.0, 13.788], [0.527, 6.251, 16.369], [0.798, 7.594, 14.118]]}, "run_times": ["melt and quench of 2 cells with the learned potential PET-MAD, 64 runs (163 atoms): 2,152 to 5,158 s each on 4 vCPUs (AMD EPYC, Intel Xeon).", "r²SCAN relaxation, 127 runs (163 atoms): 127 to 1,056 s each on 16 vCPUs (AMD EPYC, Intel Xeon).", "HSE06 single point, 4 runs (163 atoms): 449 to 488 s each on 16 vCPUs (AMD EPYC)."]}